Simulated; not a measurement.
{"material": "amorphous Zr₀.₉Hf₀.₁O₂ on monolayer MoTe₂", "family": "amorphous insulators on monolayer channels", "design": {"channel": "MoTe2", "host": "Zr", "guest": "Hf", "share": 0.1, "nitrogen": 0}, "what": "one periodic stack of amorphous Zr₀.₉Hf₀.₁O₂ and monolayer MoTe₂, with two interfaces", "formula": "Hf5Mo12Zr41H8O96Te24", "method": "A stack is periodic, with one perfect trigonal prismatic sheet of 12 formula units between the two faces of a film of the insulator. The film was melted and quenched alone by the learned potential PET-MAD, with every mass set to 25 u, and four hydrogens on each face, which extra anions balance (two H₂O in an oxide). Restraints kept it within 21 Å, the anions apart, and each hydrogen on an anion near its face. That potential, with D3's dispersion, laid the sheet on the film and set the stack's height. Then r²SCAN+rVV10 relaxed its atoms for up to about eight steps at Γ, and r²SCAN at one other k-point lined up the sheet and the film's middle by the potentials at their atoms. The insulator's edges are medians over 6 cells of the glass alone, which PET-MAD quenched and r²SCAN relaxed. They are from PBE0 with 1/ε∞ of exact exchange, in one snapshot of PET-MAD's zero-point and 300 K vibrations. The sheet is cut from the 2H crystal, as r²SCAN+rVV10 relaxes that. Its edges are the free sheet's in HSE06, each moved as spin–orbit coupling moves r²SCAN's. The code is our DFT code, but for the crystal, the spin–orbit shifts and the glass's ε∞, which are VASP's.", "check_against_measurements": {"summary": "This method failed its check, against 20 barriers for holes by photoemission on MoS₂ and WS₂ of one or more layers. A change of insulator was 1.31 eV off (root mean square), where 0.5 was allowed and predicting no change gives 1.28. The values were 1.0 eV off, and the worst, one each of TiO₂ and ZnO, 2.5 eV. Three changes of channel on silica were 0.95 eV off, against 0.57. Six conduction edges by internal photoemission were from 0.4 eV too low to 1.4 eV too high. These figures are from before hydrogen was tethered to the anions in the melt. The channel's gap, which the barrier for electrons subtracts, is unchecked, as are the density, the permittivity and the bonds.", "properties": {}}, "caveats": ["The barriers rest on the dipoles of the film's faces, which the potential and the assumed amount of hydrogen set, and the standard errors leave that out. The potential feels no long-range field, and nothing keeps a film unpolarised. So a stack's barriers are for the film's middle, between faces whose own can differ by 2 eV. An insulator that is grown on a sheet may meet it quite differently, and its screening of the sheet's gap isn't included.", "A stack has a gap if r²SCAN gives it over 0.3 eV at its one k-point. The others are averaged in, and the mean is unsound if they are the majority.", "By our own rule, a cell is partly crystallised if its cations' strongest Bragg peak is over half a perfect crystal's. Glassy ones have 0.15 to 0.4 of it, and some lie between.", "The hybrid's gaps of these glasses can miss those of real films by about 2 eV either way. Silica's is 9.9 eV against a measured 8.9 (Afanas'ev and Stesmans, 2000).", "The quick quench leaves defects in some films, such as molecules of water, or silicon with under four anions."], "this_stack": {"electron_barrier_ev": 1.618, "hole_barrier_ev": 2.586, "r2scan_gap_at_one_k_point_ev": 1.504}, "mean_of_all_stacks": {"electron_barrier_ev": 1.371, "hole_barrier_ev": 2.832, "percent_with_a_gap": 100.0}, "partly_crystallised": false, "strongest_bragg_peak_of_the_cations": 0.211, "closest_pair_across_without_hydrogen": {"atoms": "Te–O", "angstrom": 3.0}, "hydrogens_on_no_anion": 0, "oxygens_with_two_or_more_hydrogens": 1, "quench_ps": 14.1, "structure_from_learned_potential": {"lattice_angstrom": [[12.271, 0.0, 0.0], [-6.135, 10.627, 0.0], [0.0, 0.0, 25.419]], "sites_fractional": [["Mo", 0.1632, 0.6685, 0.0739], ["Te", 0.8294, 0.3348, 0.0036], ["Te", 0.8307, 0.3359, 0.1451], ["Mo", 0.3289, 0.0007, 0.074], ["Te", 0.9959, 0.6676, 0.0033], ["Te", 0.9968, 0.6697, 0.1445], ["Mo", 0.1632, 0.167, 0.0737], ["Te", 0.8297, 0.8344, 0.0024], ["Te", 0.8295, 0.834, 0.1434], ["Mo", 0.3275, 0.4997, 0.0727], ["Te", 0.9953, 0.1672, 0.0035], ["Te", 0.9958, 0.1668, 0.1442], ["Mo", 0.4951, 0.8357, 0.0729], ["Te", 0.1615, 0.5012, 0.0027], ["Te", 0.1631, 0.5014, 0.1443], ["Mo", 0.4967, 0.3368, 0.0745], ["Te", 0.1641, 0.001, 0.0024], ["Te", 0.1628, 0.0009, 0.1447], ["Mo", 0.6631, 0.6676, 0.073], ["Te", 0.3299, 0.3335, 0.0026], ["Te", 0.3282, 0.3346, 0.1443], ["Mo", 0.8286, 0.0003, 0.0735], ["Te", 0.4958, 0.6679, 0.0024], ["Te", 0.4935, 0.6673, 0.1418], ["Mo", 0.6642, 0.1683, 0.0747], ["Te", 0.3282, 0.8341, 0.0028], ["Te", 0.3294, 0.8348, 0.1446], ["Mo", 0.829, 0.5018, 0.0743], ["Te", 0.4979, 0.1699, 0.0051], ["Te", 0.4959, 0.1682, 0.1446], ["Mo", 0.9971, 0.8358, 0.0733], ["Te", 0.663, 0.5007, 0.0029], ["Te", 0.6628, 0.5032, 0.1452], ["Mo", 0.9963, 0.335, 0.074], ["Te", 0.6627, 0.0021, 0.0028], ["Te", 0.662, 0.9997, 0.1444], ["O", 0.0564, 0.8791, 0.3548], ["O", 0.6313, 0.1441, 0.6666], ["O", 0.573, 0.1982, 0.5791], ["O", 0.6234, 0.8427, 0.4384], ["Zr", 0.342, 0.5204, 0.7606], ["O", 0.4191, 0.0026, 0.8927], ["Hf", 0.8101, 0.6403, 0.6342], ["O", 0.8474, 0.7125, 0.4495], ["O", 0.2146, 0.8298, 0.8017], ["O", 0.9203, 0.6152, 0.6881], ["O", 0.9349, 0.0917, 0.5758], ["O", 0.436, 0.7632, 0.5014], ["O", 0.8544, 0.3702, 0.6891], ["Zr", 0.2773, 0.4806, 0.6342], ["Zr", 0.5186, 0.1633, 0.7313], ["Zr", 0.3872, 0.2143, 0.3354], ["Zr", 0.8135, 0.4534, 0.7501], ["O", 0.3663, 0.4214, 0.4851], ["Zr", 0.4861, 0.0045, 0.6181], ["O", 0.0606, 0.3265, 0.522], ["Hf", 0.6018, 0.1406, 0.4957], ["O", 0.4476, 0.9943, 0.5386], ["O", 0.9918, 0.6422, 0.386], ["O", 0.7403, 0.3422, 0.5181], ["O", 0.6446, 0.7003, 0.2485], ["O", 0.684, 0.4474, 0.6288], ["Zr", 0.9359, 0.406, 0.5297], ["O", 0.5839, 0.7216, 0.5711], ["O", 0.9373, 0.8263, 0.6415], ["O", 0.8925, 0.0832, 0.4165], ["O", 0.7438, 0.1091, 0.3555], ["O", 0.3232, 0.545, 0.556], ["Zr", 0.2105, 0.9483, 0.4041], ["Zr", 0.1284, 0.2403, 0.6971], ["Zr", 0.2118, 0.4657, 0.4836], ["Zr", 0.9188, 0.2668, 0.3755], ["O", 0.5664, 0.2096, 0.3221], ["O", 0.3084, 0.666, 0.3432], ["O", 0.8415, 0.365, 0.35], ["Zr", 0.3617, 0.8291, 0.7373], ["O", 0.5431, 0.3866, 0.3079], ["O", 0.8203, 0.6623, 0.5537], ["O", 0.0781, 0.886, 0.7236], ["O", 0.5597, 0.4041, 0.5361], ["Zr", 0.0524, 0.727, 0.7604], ["Zr", 0.9367, 0.9392, 0.6988], ["O", 0.1511, 0.4262, 0.7015], ["Zr", 0.0403, 0.5337, 0.6743], ["Zr", 0.604, 0.5715, 0.3038], ["O", 0.2486, 0.7959, 0.4989], ["O", 0.1911, 0.1105, 0.3898], ["O", 0.3651, 0.0423, 0.3577], ["O", 0.9394, 0.1276, 0.689], ["O", 0.4203, 0.8068, 0.6143], ["O", 0.1863, 0.5784, 0.6232], ["O", 0.8194, 0.9104, 0.5075], ["O", 0.3629, 0.9757, 0.6831], ["O", 0.7737, 0.5737, 0.3225], ["O", 0.8376, 0.2422, 0.5851], ["Zr", 0.2877, 0.7132, 0.5614], ["Zr", 0.5107, 0.5144, 0.4191], ["O", 0.542, 0.891, 0.3552], ["Hf", 0.1247, 0.6283, 0.3423], ["O", 0.6405, 0.964, 0.5969], ["Zr", 0.8153, 0.0888, 0.6287], ["O", 0.2348, 0.7918, 0.3959], ["Zr", 0.3267, 0.0046, 0.8304], ["O", 0.4275, 0.6021, 0.6768], ["Zr", 0.2649, 0.4908, 0.363], ["O", 0.7139, 0.0679, 0.5011], ["O", 0.4805, 0.2731, 0.6763], ["O", 0.4213, 0.4975, 0.335], ["O", 0.6667, 0.463, 0.4216], ["O", 0.6603, 0.6502, 0.6596], ["Zr", 0.2449, 0.2084, 0.8087], ["O", 0.103, 0.2082, 0.8704], ["Zr", 0.7358, 0.9415, 0.3791], ["Zr", 0.4528, 0.2678, 0.5938], ["O", 0.1998, 0.8171, 0.5948], ["Zr", 0.0906, 0.6668, 0.4588], ["O", 0.2367, 0.1556, 0.2907], ["O", 0.6862, 0.6711, 0.8594], ["O", 0.0874, 0.9485, 0.5597], ["Zr", 0.5555, 0.0695, 0.369], ["O", 0.6498, 0.659, 0.3731], ["O", 0.626, 0.2175, 0.4225], ["Zr", 0.2622, 0.2245, 0.4587], ["O", 0.2846, 0.3901, 0.8164], ["O", 0.9981, 0.965, 0.2526], ["O", 0.6801, 0.5016, 0.7348], ["O", 0.3279, 0.6706, 0.7729], ["O", 0.9056, 0.2899, 0.4532], ["O", 0.9268, 0.4821, 0.601], ["O", 0.1077, 0.6883, 0.2737], ["O", 0.0865, 0.442, 0.3349], ["O", 0.3814, 0.1686, 0.7812], ["Zr", 0.9183, 0.1393, 0.492], ["O", 0.7695, 0.9101, 0.6609], ["Zr", 0.1799, 0.9201, 0.653], ["O", 0.4564, 0.001, 0.7767], ["O", 0.4879, 0.9787, 0.4392], ["Zr", 0.2524, 0.9511, 0.5301], ["Zr", 0.9218, 0.8279, 0.5128], ["O", 0.3262, 0.0656, 0.6019], ["Zr", 0.6244, 0.8656, 0.5182], ["O", 0.5275, 0.5705, 0.7618], ["Zr", 0.7201, 0.6563, 0.7859], ["O", 0.1628, 0.5578, 0.4255], ["O", 0.6695, 0.2829, 0.7694], ["O", 0.0056, 0.183, 0.323], ["O", 0.17, 0.2917, 0.6197], ["O", 0.6139, 0.6008, 0.4838], ["Hf", 0.7324, 0.5086, 0.4953], ["O", 0.4369, 0.4329, 0.6138], ["O", 0.8532, 0.887, 0.3482], ["O", 0.2222, 0.0748, 0.8587], ["O", 0.3261, 0.3664, 0.7111], ["O", 0.304, 0.0748, 0.4677], ["Hf", 0.744, 0.3217, 0.6219], ["O", 0.1233, 0.5617, 0.5206], ["O", 0.4121, 0.3166, 0.4036], ["Zr", 0.5262, 0.4714, 0.69], ["Zr", 0.4918, 0.5341, 0.5439], ["O", 0.082, 0.1247, 0.4926], ["Zr", 0.6908, 0.3777, 0.3567], ["O", 0.0116, 0.537, 0.7568], ["O", 0.1736, 0.7366, 0.6992], ["O", 0.1076, 0.1265, 0.7582], ["O", 0.3929, 0.5959, 0.4243], ["O", 0.0878, 0.848, 0.4705], ["O", 0.9184, 0.5479, 0.4891], ["Zr", 0.5805, 0.7859, 0.6494], ["O", 0.5228, 0.8636, 0.7046], ["Zr", 0.8698, 0.7251, 0.3726], ["O", 0.8261, 0.8223, 0.7549], ["Zr", 0.4204, 0.7873, 0.4157], ["O", 0.2969, 0.222, 0.5438], ["O", 0.1213, 0.0705, 0.6552], ["O", 0.8727, 0.6259, 0.7956], ["Zr", 0.1202, 0.1292, 0.576], ["Zr", 0.0625, 0.0425, 0.3234], ["O", 0.184, 0.344, 0.4207], ["H", 0.6078, 0.7462, 0.2337], ["H", 0.0283, 0.2281, 0.29], ["H", 0.0852, 0.7501, 0.2642], ["H", 0.9111, 0.8995, 0.2518], ["H", 0.4699, 0.0712, 0.9161], ["H", 0.1319, 0.2942, 0.8804], ["H", 0.6327, 0.6501, 0.8895], ["H", 0.0919, 0.1602, 0.902]]}, "structure_after_r2scan": {"lattice_angstrom": [[12.271, 0.0, 0.0], [-6.135, 10.627, 0.0], [0.0, 0.0, 25.419]], "sites_fractional": [["Mo", 0.1562, 0.6899, 0.0813], ["Te", 0.809, 0.358, 0.0078], ["Te", 0.8081, 0.3573, 0.1551], ["Mo", 0.2944, 0.0091, 0.0794], ["Te", 0.9754, 0.6906, 0.0161], ["Te", 0.9758, 0.6926, 0.1458], ["Mo", 0.1571, 0.1906, 0.0809], ["Te", 0.8084, 0.858, 0.0067], ["Te", 0.8082, 0.8571, 0.1528], ["Mo", 0.2929, 0.5086, 0.0803], ["Te", 0.976, 0.1916, 0.0163], ["Te", 0.9757, 0.1903, 0.1464], ["Mo", 0.4748, 0.8726, 0.0797], ["Te", 0.1404, 0.5233, 0.0074], ["Te", 0.1422, 0.5236, 0.155], ["Mo", 0.475, 0.3714, 0.0808], ["Te", 0.1418, 0.0244, 0.0064], ["Te", 0.1443, 0.0237, 0.1538], ["Mo", 0.655, 0.6906, 0.08], ["Te", 0.3088, 0.357, 0.0072], ["Te", 0.3084, 0.3573, 0.1546], ["Mo", 0.7943, 0.0105, 0.0805], ["Te", 0.474, 0.6904, 0.0147], ["Te", 0.4731, 0.6913, 0.1436], ["Mo", 0.6563, 0.1912, 0.081], ["Te", 0.3063, 0.8542, 0.0066], ["Te", 0.3091, 0.8586, 0.1541], ["Mo", 0.7944, 0.5101, 0.0813], ["Te", 0.4761, 0.1911, 0.0159], ["Te", 0.4738, 0.1894, 0.1458], ["Mo", 0.9761, 0.8729, 0.0803], ["Te", 0.6422, 0.5237, 0.0074], ["Te", 0.6412, 0.525, 0.1542], ["Mo", 0.9751, 0.3717, 0.0815], ["Te", 0.6426, 0.0254, 0.0068], ["Te", 0.6411, 0.0233, 0.1542], ["O", 0.0592, 0.8738, 0.355], ["O", 0.6342, 0.1412, 0.6651], ["O", 0.581, 0.1961, 0.5771], ["O", 0.6282, 0.8393, 0.4359], ["Zr", 0.3504, 0.5148, 0.7595], ["O", 0.4353, 0.0148, 0.8932], ["Hf", 0.8178, 0.6359, 0.6329], ["O", 0.8539, 0.7086, 0.4486], ["O", 0.2234, 0.824, 0.7991], ["O", 0.9257, 0.6091, 0.687], ["O", 0.9409, 0.0877, 0.573], ["O", 0.4441, 0.7594, 0.5], ["O", 0.8601, 0.3647, 0.6878], ["Zr", 0.2852, 0.4758, 0.633], ["Zr", 0.5223, 0.158, 0.7299], ["Zr", 0.3901, 0.2088, 0.3321], ["Zr", 0.8215, 0.4491, 0.7488], ["O", 0.3727, 0.4157, 0.4835], ["Zr", 0.4911, 0.0015, 0.6161], ["O", 0.0653, 0.3214, 0.5195], ["Hf", 0.6073, 0.1364, 0.4922], ["O", 0.4551, 0.9922, 0.5363], ["O", 0.995, 0.6345, 0.385], ["O", 0.7467, 0.3371, 0.5138], ["O", 0.6246, 0.7081, 0.2563], ["O", 0.6889, 0.4425, 0.6282], ["Zr", 0.941, 0.4004, 0.5276], ["O", 0.5908, 0.7179, 0.5696], ["O", 0.9465, 0.8211, 0.6394], ["O", 0.8955, 0.0753, 0.4135], ["O", 0.7469, 0.1029, 0.3528], ["O", 0.3298, 0.5408, 0.5541], ["Zr", 0.2157, 0.9433, 0.4023], ["Zr", 0.1342, 0.2353, 0.695], ["Zr", 0.2181, 0.4613, 0.4816], ["Zr", 0.9225, 0.2621, 0.3723], ["O", 0.5705, 0.2046, 0.319], ["O", 0.3111, 0.6608, 0.3412], ["O", 0.8444, 0.3592, 0.3463], ["Zr", 0.3683, 0.8246, 0.7348], ["O", 0.5459, 0.3821, 0.3061], ["O", 0.8259, 0.6577, 0.5524], ["O", 0.0863, 0.8824, 0.7213], ["O", 0.5685, 0.402, 0.5343], ["Zr", 0.0601, 0.7226, 0.7584], ["Zr", 0.9443, 0.935, 0.697], ["O", 0.1527, 0.4194, 0.6983], ["Zr", 0.0483, 0.5285, 0.6725], ["Zr", 0.607, 0.568, 0.3008], ["O", 0.2573, 0.7916, 0.497], ["O", 0.1967, 0.1059, 0.3883], ["O", 0.3691, 0.0373, 0.3553], ["O", 0.9466, 0.1232, 0.687], ["O", 0.4261, 0.8046, 0.6132], ["O", 0.194, 0.5741, 0.6214], ["O", 0.826, 0.906, 0.5054], ["O", 0.3683, 0.9701, 0.6813], ["O", 0.7781, 0.5701, 0.3187], ["O", 0.8428, 0.2383, 0.5837], ["Zr", 0.2949, 0.7081, 0.5599], ["Zr", 0.5159, 0.5075, 0.4167], ["O", 0.5432, 0.885, 0.353], ["Hf", 0.1272, 0.6225, 0.3403], ["O", 0.6475, 0.9598, 0.595], ["Zr", 0.8223, 0.0837, 0.6261], ["O", 0.237, 0.7852, 0.3945], ["Zr", 0.3364, 0.9986, 0.8302], ["O", 0.4362, 0.6011, 0.6744], ["Zr", 0.2691, 0.4864, 0.3613], ["O", 0.7192, 0.0643, 0.4989], ["O", 0.4845, 0.2688, 0.6746], ["O", 0.4257, 0.4911, 0.3348], ["O", 0.6741, 0.4595, 0.4193], ["O", 0.6699, 0.6472, 0.659], ["Zr", 0.2472, 0.1972, 0.8098], ["O", 0.1149, 0.1926, 0.8759], ["Zr", 0.7373, 0.9342, 0.3753], ["Zr", 0.4611, 0.2647, 0.5917], ["O", 0.2078, 0.8134, 0.5925], ["Zr", 0.0977, 0.6622, 0.4575], ["O", 0.2367, 0.1461, 0.2888], ["O", 0.6943, 0.6645, 0.8572], ["O", 0.0963, 0.9458, 0.5589], ["Zr", 0.5589, 0.0647, 0.366], ["O", 0.6546, 0.6505, 0.3714], ["O", 0.6313, 0.2131, 0.4189], ["Zr", 0.2699, 0.2206, 0.4566], ["O", 0.29, 0.3802, 0.8136], ["O", 0.9928, 0.9584, 0.2534], ["O", 0.6867, 0.4967, 0.7339], ["O", 0.336, 0.6656, 0.7696], ["O", 0.9114, 0.2838, 0.4501], ["O", 0.9324, 0.4771, 0.5994], ["O", 0.1073, 0.678, 0.272], ["O", 0.0901, 0.4363, 0.3338], ["O", 0.3864, 0.1628, 0.7816], ["Zr", 0.924, 0.1335, 0.4883], ["O", 0.7782, 0.9058, 0.6581], ["Zr", 0.184, 0.9162, 0.6497], ["O", 0.464, 0.9962, 0.775], ["O", 0.4924, 0.9748, 0.4367], ["Zr", 0.2603, 0.947, 0.5279], ["Zr", 0.9288, 0.8233, 0.5116], ["O", 0.3352, 0.0611, 0.6002], ["Zr", 0.6321, 0.8617, 0.5161], ["O", 0.5337, 0.5645, 0.7598], ["Zr", 0.7278, 0.6518, 0.7836], ["O", 0.1678, 0.552, 0.4235], ["O", 0.6735, 0.2785, 0.7667], ["O", 0.0074, 0.1771, 0.321], ["O", 0.1766, 0.2872, 0.6172], ["O", 0.6195, 0.5969, 0.4813], ["Hf", 0.7396, 0.5052, 0.493], ["O", 0.445, 0.4301, 0.6116], ["O", 0.8555, 0.8783, 0.347], ["O", 0.2225, 0.058, 0.857], ["O", 0.3323, 0.3695, 0.706], ["O", 0.3115, 0.0698, 0.4654], ["Hf", 0.7504, 0.3171, 0.6211], ["O", 0.1295, 0.5571, 0.5189], ["O", 0.4191, 0.3097, 0.4018], ["Zr", 0.5344, 0.4676, 0.6875], ["Zr", 0.4991, 0.5314, 0.5416], ["O", 0.0887, 0.1207, 0.4904], ["Zr", 0.6947, 0.3731, 0.3533], ["O", 0.0194, 0.5326, 0.7548], ["O", 0.1795, 0.73, 0.6972], ["O", 0.1152, 0.1229, 0.7566], ["O", 0.3975, 0.5908, 0.4228], ["O", 0.0954, 0.8436, 0.4697], ["O", 0.9256, 0.5455, 0.4887], ["Zr", 0.5877, 0.7829, 0.6479], ["O", 0.5317, 0.8612, 0.703], ["Zr", 0.8734, 0.7176, 0.371], ["O", 0.8352, 0.8189, 0.753], ["Zr", 0.4258, 0.783, 0.4139], ["O", 0.3043, 0.2169, 0.5418], ["O", 0.1277, 0.0671, 0.6532], ["O", 0.8806, 0.6218, 0.7936], ["Zr", 0.1266, 0.1268, 0.5732], ["Zr", 0.0641, 0.0362, 0.3234], ["O", 0.1906, 0.3392, 0.4191], ["H", 0.5711, 0.7306, 0.2371], ["H", 0.0295, 0.2193, 0.2873], ["H", 0.0622, 0.7082, 0.2514], ["H", 0.9043, 0.8964, 0.2544], ["H", 0.4605, 0.0741, 0.9218], ["H", 0.1244, 0.2678, 0.8921], ["H", 0.6494, 0.6269, 0.889], ["H", 0.1023, 0.1324, 0.9033]]}, "definitions": "The barrier for holes is the channel's valence edge less the insulator's, and that for electrons is the insulator's conduction edge less the channel's. By our own rule, the glass's valence edge passes over one filled level for every 20 anions, which in oxides usually puts it 0.2 to 0.7 eV under the highest, and with nitrogen can put it further. Its conduction edge passes over up to as many empty levels that are spread over fewer than ten atoms.", "run_times": ["r²SCAN and HSE06 on the channel in our DFT code, 2 runs (3 to 12 atoms): 17 to 235 s each on 16 vCPUs (AMD EPYC, Intel Xeon).", "melt, quench and vibrations of the glass with PET-MAD, 6 runs (99 atoms): 2,124 to 2,845 s each on 4 vCPUs (AMD EPYC).", "r²SCAN relaxation of the glass in our DFT code, 6 runs (99 atoms): 138 to 307 s each on 16 vCPUs (AMD EPYC).", "levels of the glass in our DFT code, once with HSE06 and twice with dielectric-dependent PBE0, 6 runs (99 atoms): 221 to 571 s each on 16 vCPUs (AMD EPYC, Intel Xeon).", "melt and quench of the film with PET-MAD, 16 runs (150 atoms): 2,402 to 4,695 s each on 4 vCPUs (AMD EPYC).", "relaxation of the sheet on the film with PET-MAD and D3, 16 runs (186 atoms): 472 to 1,298 s each on 4 vCPUs (AMD EPYC).", "r²SCAN+rVV10 relaxation of the stack in our DFT code, 16 runs (186 atoms): 109 to 322 s each on 16 vCPUs (AMD EPYC, Intel Xeon)."]}